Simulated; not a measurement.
{"property": "energy of a planar fault", "host": "Si", "host_structure": "hexagonal-diamond", "fault": "extrinsic stacking fault on (0 0 0 1)", "series": ["The extrinsic stacking fault on (0 0 0 1) in hexagonal-diamond crystals", "Planar faults in hexagonal-diamond Si"], "definition": "The energy is the excess over the perfect crystal, for each unit of the fault's area. A negative energy means that the faulted crystal lies below the perfect one.", "method": "r²SCAN, with plane waves and PAW, in a periodic cell of 34 atoms with no vacuum, and one fault in its 54 Å. The stacking defines the structure, so none was searched for. The atoms and the cell relaxed along the normal, keeping the threefold symmetry. The plane waves faded out smoothly about a cutoff of 300 eV, with Gaussian smearing of 0.01 eV, and energies are taken to zero width. It was relaxed on 7×7×1 k-points, and its energy is on 12×12×1. The DFT code's search for lower electronic states ran on each final structure, and included magnetic ones. HSE06, PBEsol and LDA repeated it as single points on r²SCAN's structures, at 300, 300 and 300 eV. The structures were scaled by 0.998 for PBEsol and 0.992 for LDA, which brings the pure host to that functional's own volume. HSE06 took the coarser mesh, and its energies add r²SCAN's change from that to the finer one. TASK gave band edges alone. There is no spin–orbit coupling, and no vibration or temperature. Neighbours are listed out to 2.87 Å, or to 1.22 times the nearest one's distance if that is more.", "known_errors": "Against measured intrinsic, I2 and single Shockley faults in 20 semiconductors, the median error was 10% (6 mJ/m²) in r²SCAN, 11% in HSE06, 18% in PBEsol and 29% in LDA. r²SCAN missed by a factor of 1.7 to 4.6 in ZnO, where it was low, and in GaN, InN, BeO, ZnS and ZnSe, where it was high. Other stackings' energies weren't checked. Cells half as long again moved 14 faults' energies by 1.2 mJ/m² (0.5%) on average, and at most by 9 (2.5%).", "fault_energy_mJ_per_m2": {"r2SCAN": -107, "HSE06": -101, "PBEsol": -83.9, "LDA": -88.1}, "agreement": "The methods agree on the sign. They span 23.1, or 24% of their mean size.", "band_edges": {"about": "These are one-electron levels of the repeated cell, with no exciton. Each shift is from the perfect crystal's edge, aligned by the atoms' potentials midway between faults, and a narrowing over the gap means that the bands overlap. r²SCAN looked for the edges at the crystal's valleys and along lines of the plane's zone, and the other functionals took its best k-points, which are in the cell's first two reciprocal vectors. A share is a level's within 9 Å of a fault's middle, where 35% of the atoms lie. A level that the fault binds weakly or repels depends on the faults' spacing. A shift away from the gap comes from the repetition, and a lone fault has none. Against 12 measured falls of an exciton's energy at stacking faults, HSE06's narrowing had a median error of 23% (0.03 eV). It was within 15% for six of seven faults in 4H-SiC and 78% too large for the (4,1) fault, and 31 to 52% too small in GaN, ZnO and GaAs. Other boundaries' levels weren't checked. Cells half as long again moved five narrowings by 0.02 eV (14%) on average, and more than doubled 3C-SiC's, which is polar.", "HSE06": {"perfect_gap_eV": 0.97, "narrowing_eV": -0.023, "last_filled_level": {"shift_eV": -0.021, "share_near_a_fault": 0.1, "k_in_the_plane": [0.0, 0.0]}, "first_empty_level": {"shift_eV": 0.002, "share_near_a_fault": 0.29, "k_in_the_plane": [0.5, 0.0]}}, "r2SCAN": {"perfect_gap_eV": 0.612, "narrowing_eV": -0.023, "last_filled_level": {"shift_eV": -0.021, "share_near_a_fault": 0.11, "k_in_the_plane": [0.0, 0.0]}, "first_empty_level": {"shift_eV": 0.002, "share_near_a_fault": 0.27, "k_in_the_plane": [0.5, 0.0]}}, "TASK": {"perfect_gap_eV": 0.874, "narrowing_eV": -0.025, "last_filled_level": {"shift_eV": -0.023, "share_near_a_fault": 0.12, "k_in_the_plane": [0.0, 0.0]}, "first_empty_level": {"shift_eV": 0.002, "share_near_a_fault": 0.28, "k_in_the_plane": [0.5, 0.0]}}, "agreement_on_the_narrowing": "The methods agree on the sign. They span 0.002, or 8% of their mean size."}, "at_the_fault_r2SCAN": {"energy_for_each_cell_of_the_plane_meV": -84.8, "area_of_that_cell_ang2": 12.72, "on_the_coarser_mesh_mJ_per_m2": -109, "expansion_along_the_normal_ang": -0.074, "before_relaxing_mJ_per_m2": -101, "layers_by_cubic_or_hexagonal_stacking": "hhhhhhhccchhhhhhh", "nearest_inequivalent_atoms": [{"element": "Si", "height_ang": -5.12, "stacking": "hexagonal", "neighbours_ang": "3 Si at 2.351, 1 Si at 2.373", "bader_charge_e": -0.01}, {"element": "Si", "height_ang": -4.32, "stacking": "cubic", "neighbours_ang": "4 Si at 2.352", "bader_charge_e": 0.01}, {"element": "Si", "height_ang": -1.97, "stacking": "cubic", "neighbours_ang": "3 Si at 2.350, 1 Si at 2.355", "bader_charge_e": 0.0}, {"element": "Si", "height_ang": -1.18, "stacking": "cubic", "neighbours_ang": "3 Si at 2.350, 1 Si at 2.357", "bader_charge_e": 0.0}]}, "perfect_crystal_r2SCAN": {"space_group": "P6_3/mmc (194)", "unstrained_cell_to_which_the_indices_refer": {"a_ang": 3.832, "b_ang": 3.832, "c_ang": 6.342, "alpha": 90.0, "beta": 90.0, "gamma": 120.0}, "bulk_modulus_at_fixed_shape_and_sites_GPa": 97, "unstrained_gap_eV": 0.61, "atoms": [{"element": "Si", "neighbours_ang": "3 Si at 2.353, 1 Si at 2.371", "bader_charge_e": 0.0}]}, "structure_r2SCAN": {"space_group": "P-3m1 (164)", "cell_ang": [[3.832, 0.0, 0.0], [1.916, 3.319, 0.0], [0.0, 0.0, 53.837]], "atoms_ang": ["Si 0.000 0.000 0.037", "Si 0.000 0.000 2.408", "Si 1.916 1.106 3.208", "Si 1.916 1.106 5.579", "Si 0.000 0.000 6.379", "Si 0.000 0.000 8.750", "Si 1.916 1.106 9.550", "Si 1.916 1.106 11.921", "Si 0.000 0.000 12.721", "Si 0.000 0.000 15.092", "Si 1.916 1.106 15.892", "Si 1.916 1.106 18.263", "Si 0.000 0.000 19.062", "Si 0.000 0.000 21.435", "Si 1.916 1.106 22.231", "Si 1.916 1.106 24.586", "Si 3.832 2.213 25.377", "Si 3.832 2.213 27.734", "Si 0.000 0.000 28.525", "Si 0.000 0.000 30.880", "Si 1.916 1.106 31.676", "Si 1.916 1.106 34.049", "Si 0.000 0.000 34.848", "Si 0.000 0.000 37.219", "Si 1.916 1.106 38.019", "Si 1.916 1.106 40.390", "Si 0.000 0.000 41.190", "Si 0.000 0.000 43.561", "Si 1.916 1.106 44.361", "Si 1.916 1.106 46.732", "Si 0.000 0.000 47.532", "Si 0.000 0.000 49.903", "Si 1.916 1.106 50.703", "Si 1.916 1.106 53.074"]}, "run_times": ["r²SCAN relaxation of the perfect crystal, in the DFT code (4 atoms): 8 s on 8 vCPUs (AMD EPYC).", "r²SCAN relaxation of a fault, with single points of it and of the perfect crystal, in the DFT code (34 atoms): 67 s on 16 vCPUs (Intel Xeon 6975P-C).", "HSE06 single points on r²SCAN's structures, in the DFT code (34 atoms): 175 s on 16 vCPUs (Intel Xeon 6975P-C).", "PBEsol search for the perfect crystal's volume, in the DFT code (4 atoms): 22 s on 8 vCPUs (Intel Xeon).", "PBEsol single points on r²SCAN's structures, in the DFT code (34 atoms): 32 s on 16 vCPUs (Intel Xeon 6975P-C).", "LDA search for the perfect crystal's volume, in the DFT code (4 atoms): 8 s on 8 vCPUs (Intel Xeon).", "LDA single points on r²SCAN's structures, in the DFT code (34 atoms): 27 s on 16 vCPUs (Intel Xeon 6975P-C).", "TASK single points on r²SCAN's structures, in the DFT code (34 atoms): 90 s on 16 vCPUs (AMD EPYC 9755)."]}